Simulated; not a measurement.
{"formula": "TiVO4", "space_group": "Pmn2_1", "property": "effective masses", "method": {"name": "r²SCAN+U without spin–orbit coupling or phonons, as the bare bands' conductivity masses, averaged over each edge's carriers at 300 K", "program": "The DFT code and BoltzTraP2 26.3.1"}, "notes": ["A carrier's mass is the harmonic mean over directions.", "The distance to the next band is the least at one k-point, among the states within 0.1 eV of the edge.", "A density-of-states mass is that of one band with both spins which would hold as many carriers.", "The moments are held in their order, which a real crystal may have lost at 300 K. Another order, even of nearly the same energy, can halve or double a heavy mass.", "These masses can depend strongly on the U, and with the same U two codes differed by a quarter in one of our tests. Real carriers in such a crystal may hop as small polarons, which are left out.", "Coordinates of k are in the reciprocal axes of the conventional cell.", "The remaining notes are on the crystal's structure and ground state.", "r²SCAN+U can choose the wrong magnetic order, or give one to a crystal that really has none.", "A U can give moments to a compound with one d electron that really has none, as it does the metal SrVO₃, and VO₂, whose ions really pair."], "caution": "Some of these results are doubtful; see the notes after them.", "values": {"electron_mass_mₑ": 1.8, "electron_masses_by_direction_mₑ": {"along a": 0.96, "along b": 1.6, "along c": 49}, "electron_density_of_states_mass_mₑ": 3.5, "effective_density_of_conduction_states_at_300_K_per_cm3": 1.7e+20, "conduction_bottom_at": "near k = (0.19, 0, 0)", "distance_to_the_next_conduction_band_of_its_spin_eV": 0.0, "distance_to_the_conduction_bottom_of_the_other_spin_eV": 0.41, "hole_mass_mₑ": 3.6, "hole_masses_by_direction_mₑ": {"along a": 1.8, "along c": 4.2, "along b": 33}, "hole_density_of_states_mass_mₑ": 4.6, "effective_density_of_valence_states_at_300_K_per_cm3": 2.5e+20, "valence_top_at": "zone-boundary point k = (0.5, 0.5, 0.5)", "distance_to_the_next_valence_band_of_its_spin_eV": 0.0, "distance_to_the_valence_top_of_the_other_spin_eV": 1.54}, "structure": {"cell": {"a": 3.829, "b": 3.695, "c": 9.579}, "sites": [["Ti", "2a", 0, 0.2391, 0], ["V", "2a", 0, 0.7019, 0.263], ["O", "2a", 0, 0.2452, 0.2231], ["O", "2a", 0, 0.2488, 0.8012], ["O", "2a", 0, 0.7435, 0.0525], ["O", "2a", 0, 0.7502, 0.4612]], "relaxed_in": "r²SCAN+U (U = 1.4 eV on Ti and 1 eV on V)", "starting_structure": "a calculated one from the Alexandria database"}, "ground_state": {"method": "r²SCAN+U", "program": "dft", "energy_above_hull_meV_per_atom": 25, "magnetic_order": "ferromagnetic", "kind_of_order_is_decided_in_this_method": false}, "notes_on_the_results": {"notes": ["Two bands of one spin meet at the valence top.", "The gap of these bands, 0.95 eV, is well under HSE06's, 2.48, but HSE06 can overstate the gaps of such compounds, so either may be the nearer.", "The remaining notes are on the crystal's structure and ground state.", "Another structure of this formula, one from Alexandria in space group C2/m, lies 23 meV per atom below the crystal.", "The magnetic order is undecided, since the lowest states are too close to rank with confidence.", "The gap depends on the order: in r²SCAN+U and on the same k-points, another state, with opposed spins and no net moment, has a gap that is 0.06 eV wider."], "on_the_method": {"known_error": "We have no test on magnets or on bands as narrow as its holes', whose masses depend strongly on the functional and the U, and whose real carriers often hop as small polarons."}}, "run_times": {"this_property": ["r²SCAN+U single point with band energies, 5 runs (12 atoms, 288 k-points, spin-polarised): from 21 s (bands at 82 k-points) to 40 s (bands at 320 k-points) on 16 vCPUs (AMD EPYC), summing to 2.5 min.", "r²SCAN+U single point with band energies (12 atoms, 288 k-points, bands at 1 k-point, spin-polarised): 30 s on 4 vCPUs (AMD EPYC).", "BoltzTraP2, band interpolation and Boltzmann transport (12 atoms, 8 bands, 578 irreducible k-points): 10 s on 4 vCPUs (AMD EPYC).", "Together these used 43 vCPU-minutes."]}}